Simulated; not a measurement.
{"formula": "PuNi4", "space_group": "C2/m", "property": "Bader charges", "method": {"name": "r²SCAN, with Bader's analysis of the density", "program": "our DFT code", "known_error": "In our tests on over 100 crystals, our DFT code's and VASP's mean charges of an element differed by 0.01 e in the median, and by about 0.3 e at most, in perchlorates, where our DFT code's match a calculation with all the electrons."}, "notes": ["Sites are numbered by element in the order of the structure's list, and are given only where an element's atoms differ by 0.05 e or more.", "A Bader charge is not an oxidation state: in a salt it's usually smaller, and in an alloy it also counts how the atoms share the space.", "Our own script averages the atoms' charges, and gives any maximum of the density on a bond between two like atoms of a non-metal or metalloid to those atoms.", "Electrons between the atoms, as in an electride, count as an atom's unless the density has a maximum there.", "The values leave out spin–orbit coupling.", "The remaining notes are on the crystal's structure and ground state.", "A partly filled 5f shell has several states in r²SCAN, and a calculation can end in one that is up to 0.1 eV per atom above the lowest, with another gap and another ranking of the magnetic orders. In our tests, r²SCAN's volumes for metals with moments on plutonium ran from 6% too small to 10% too large.", "The ground state's moments on plutonium are the spins alone, without the orbital moments that spin–orbit coupling brings. The real moments on plutonium, and their order, may be quite different, and in many such metals they vanish.", "DFT can miss strong correlation in the 5f bands of plutonium, so the real states at the Fermi level may be quite different.", "r²SCAN can give a metal moments that are too large, or that the real one lacks, and can choose the wrong order."], "caution": "The crystal's structure or ground state is in some doubt; see the notes after the results.", "values": {"mean_charges_e": {"Pu": 1.25, "Ni": -0.31}, "charges_of_unlike_sites_e": {"Pu1": 1.35, "Pu2": 1.21, "Ni1": -0.26, "Ni2": -0.32, "Ni3": -0.34, "Ni4": -0.31}, "mean_basin_volumes_Å3": {"Pu": 18.5, "Ni": 12.3}}, "structure": {"cell": {"a": 4.847, "b": 8.425, "c": 10.086, "beta": 99.25}, "sites": [["Pu", "2a", 0, 0, 0], ["Pu", "4i", 0.1253, 0, 0.3566], ["Ni", "4g", 0, 0.336, 0], ["Ni", "4i", 0.4327, 0, 0.7991], ["Ni", "8j", 0.1308, 0.3245, 0.4035], ["Ni", "8j", 0.1856, 0.2502, 0.8035]], "relaxed_in": "r²SCAN", "starting_structure": "a measured one from the Crystallography Open Database"}, "ground_state": {"method": "r²SCAN", "program": "our DFT code", "energy_above_hull_meV_per_atom": 1, "magnetic_order": "ferrimagnetic"}, "notes_on_the_results": {"notes": ["The remaining notes are on the crystal's structure and ground state.", "A distortion to a lower symmetry shifts atoms by up to 0.01 Å, which is averaged out in the structure that is given."]}, "run_times": {"this_property": ["Our DFT code, r²SCAN single point with Bader charges, with its SCF unconverged (30 atoms, 240 k-points, spin-polarised): 40 min on 16 vCPUs (AMD EPYC).", "Our DFT code, r²SCAN single point with Bader charges, out of memory (30 atoms, 240 k-points, spin-polarised): 5 s on 32 vCPUs (AMD EPYC).", "Our DFT code, r²SCAN single point with Bader charges (30 atoms, 240 k-points, spin-polarised): 45 min on 16 vCPUs (AMD EPYC).", "Together these used 23 vCPU-hours."]}}